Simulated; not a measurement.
{"formula": "BaPd4P2", "space_group": "Cmmm", "property": "electric field gradients and quadrupole couplings", "method": {"name": "r²SCAN", "program": "dft", "known_error": "In our tests on 74 crystals, 83 quadrupole couplings of various elements lay typically 10% from the measured ones, and within 25% four times in five, though small ones can be far off."}, "notes": ["The gradients are for atoms at rest. Vzz is the tensor's principal value of largest size. A coupling is the size of eQVzz/h, for the isotope's tabulated quadrupole moment Q (Stone, IAEA, INDC(NDS)-0833, 2021). A site's number counts its element's sites in the structure's order."], "caution": "Some of these results are doubtful; see the notes after them.", "values": {"sites": {"Ba": {"Vzz_1e21_V_per_m2": -10.1, "asymmetry": 0.09, "Vzz_axis": "along b", "isotope": "137Ba", "quadrupole_coupling_size_MHz": 57.4, "highest_NQR_line_MHz": 28.7}, "Pd1": {"Vzz_1e21_V_per_m2": null}, "Pd2": {"Vzz_1e21_V_per_m2": null}, "P": {"Vzz_1e21_V_per_m2": -0.25, "asymmetry": 0.28}}}, "structure": {"cell": {"a": 4.166, "b": 15.45, "c": 4.176}, "sites": [["Ba", "2a", 0, 0, 0], ["Pd", "4i", 0, 0.3142, 0], ["Pd", "4j", 0, 0.1878, 0.5], ["P", "4j", 0, 0.3808, 0.5]], "relaxed_in": "r²SCAN", "starting_structure": "a calculated one from the Alexandria database"}, "ground_state": {"method": "r²SCAN", "program": "dft", "energy_above_hull_meV_per_atom": 31, "magnetic_order": "none"}, "notes_on_the_results": {"notes": ["In 10²¹ V/m², Vzz comes out as +3.52 (asymmetry 0.45) at Pd1 and +4.21 (asymmetry 0.23) at Pd2. That isn't given as a value, since it's what is left of large parts that cancel, on which our codes have disagreed.", "At P, a coarser mesh of k-points may change the gradient by up to a quarter, or by 0.04 × 10²¹ V/m² where it is small."]}, "run_times": {"this_property": ["r²SCAN single point with electric field gradients, 2 runs (7 atoms): 12 s (1,350 k-points) and 18 s (2,940 k-points) on 16 vCPUs (AMD EPYC)."]}}